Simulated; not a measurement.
{"formula": "BaAu2P4", "space_group": "Fddd", "property": "orbital make-up of the electronic states", "method": {"name": "r²SCAN, with Löwdin's projections of the states", "program": "our DFT code", "known_error": "In our tests on 61 crystals, our DFT code and VASP agreed within 0.05 eV on a centre and 1 point on a share nine times in ten, but another choice of orbitals often changes a share by 10 to 60% of itself, and typically moves a centre by 0.1 eV, or by 0.3 for an early metal's d and 0.7 for a metal's p."}, "notes": ["Our DFT code projects the states on free atoms' orbitals, made orthogonal by Löwdin's method, and our own script averages over energy, so counts and shares are approximate.", "A shell's centre is the mean energy of the middle 80% of its filled states, over all its element's atoms, and its marks are the means around their 10% and 90% points. Its count includes its share of the bonds, so a formally empty shell has one too.", "Energies are from the valence-band top, and states are counted down to −12 eV, or −17 for Ba 5p and P 3p. A shell may have gaps between its marks, so its centre is a mean and needn't be a level. Weight in a distant band can pull a mark far out, and the centre too.", "The shares of the highest filled and the lowest empty state are means over any states that are degenerate with them. Those within 0.3 eV can differ, since a flatter band nearby can outweigh that state.", "The empty d shell of Ba is projected on for the shares, and not for the counts.", "The d shell of Ba is wide enough to take in part of the neighbours' states, so its weight in the filled states can be too high.", "These states are calculated without spin–orbit coupling, which would split Au 5d and Ba 5p."], "caution": "Some of these results are doubtful; see the notes after them.", "structure": {"origin_choice": 2, "cell": {"a": 6.464, "b": 9.048, "c": 22.311}, "sites": [["Ba", "8a", 0.125, 0.125, 0.125], ["Au", "16g", 0.125, 0.125, 0.2891], ["P", "32h", 0.0639, 0.0115, 0.546]], "relaxed_in": "r²SCAN", "starting_structure": "a measured one from the Crystallography Open Database"}, "values": {"filled_shells": {"Ba 5p": {"electrons_per_atom": 6.0, "centre_eV": -14.11, "lower_mark_eV": -14.3, "upper_mark_eV": -13.8}, "Au 5d": {"electrons_per_atom": 9.6, "centre_eV": -4.83, "lower_mark_eV": -6.1, "upper_mark_eV": -3.6}, "P 3p": {"electrons_per_atom": 3.7, "centre_eV": -3.96, "lower_mark_eV": -9.0, "upper_mark_eV": -1.2}}, "shares_within_0.3_eV_of_the_valence_band_top_percent": {"P 3p": 85, "Ba 5d": 4, "Au 5d": 1, "the rest": 10}, "shares_within_0.3_eV_of_the_conduction_band_bottom_percent": {"Ba 5d": 35, "P 3p": 18, "Au 5d": 3, "the rest": 43}, "shares_of_the_highest_filled_state_percent": {"P 3p": 89, "Ba 5d": 1, "Au 5d": 1, "the rest": 9}, "shares_of_the_lowest_empty_state_percent": {"Ba 5d": 13, "P 3p": 10, "Au 5d": 5, "the rest": 73}}, "ground_state": {"method": "r²SCAN", "program": "our DFT code", "energy_above_hull_meV_per_atom": 0, "magnetic_order": "none"}, "notes_on_the_results": {"notes": ["The highest energy at which Ba 5p holds most of the states is −13.84 eV, with no empty range between that and the next filled states.", "The rest of the states lies in shells that aren't named, such as most elements' outer s, or in no orbital, as between the atoms. At the conduction-band bottom it is so large that the named shells are a poor description. Most metals' empty p shells aren't projected on, so their neighbours' counts and shares take in part of that weight.", "The remaining notes are on the crystal's structure and ground state.", "In r²SCAN, a gap as narrow as this crystal's is often half the real one, or less."]}, "run_times": {"this_property": ["Our DFT code, r²SCAN single point with density of states, 2 runs (14 atoms, 6×6×6 k-mesh, 11×11×11 k-mesh for the density of states): 36 to 44 s each on 16 vCPUs (AMD EPYC).", "Of these, the runs added for the analysis of the shells used 12 vCPU-minutes.", "Of these, the runs added for the analysis of the band edges used 9.6 vCPU-minutes."]}}